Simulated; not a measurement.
{"formula": "C15H9ClO", "space_group": "P2_1", "property": "band gap under pressure", "method": {"name": "r²SCAN+rVV10, from cells of slightly less and more volume with the shape and atoms relaxed, at 0 K", "program": "dft", "known_error": "In our tests of r²SCAN on nine mostly stiff crystals without moments, the gap's dE/d ln V was on average 1.0 eV from the measured one and its dE/dP 7 meV per GPa, though a soft crystal's error per GPa can be many times that."}, "notes": ["Its molecules, chains or layers are only weakly bound to one another, so the modulus, and any slope per GPa, is rough."], "caution": "The crystal's structure or ground state is in some doubt; see the notes after the results.", "structure": {"cell": {"a": 3.763, "b": 10.383, "c": 13.434, "beta": 90.79}, "sites": [["C", "2a", 0.0373, 0, 0.2967], ["C", "2a", 0.0496, 0.1418, 0.3139], ["C", "2a", 0.0587, 0.7226, 0.8585], ["C", "2a", 0.0656, 0.733, 0.3116], ["C", "2a", 0.082, 0.2914, 0.772], ["C", "2a", 0.0775, 0.7397, 0.7553], ["C", "2a", 0.1002, 0.4262, 0.7804], ["C", "2a", 0.1767, 0.8174, 0.9238], ["C", "2a", 0.1868, 0.9398, 0.3808], ["C", "2a", 0.1972, 0.165, 0.4052], ["C", "2a", 0.2032, 0.8081, 0.3897], ["C", "2a", 0.217, 0.8554, 0.7189], ["C", "2a", 0.3012, 0.0425, 0.4522], ["C", "2a", 0.3224, 0.9292, 0.8851], ["C", "2a", 0.3433, 0.9495, 0.7832], ["H", "2a", 0.061, 0.1364, 0.1115], ["H", "2a", 0.0717, 0.6291, 0.3183], ["H", "2a", 0.156, 0.8049, 1.0036], ["H", "2a", 0.1918, 0.2326, 0.8317], ["H", "2a", 0.228, 0.4687, 0.8452], ["H", "2a", 0.2465, 0.2588, 0.4374], ["H", "2a", 0.2377, 0.8716, 0.6395], ["H", "2a", 0.3185, 0.762, 0.4547], ["H", "2a", 0.4593, 0.037, 0.7543], ["O", "2a", 0.4559, 0.0265, 0.5319], ["Cl", "2a", 0.4847, 0.0468, 0.9657]], "relaxed_in": "r²SCAN+rVV10", "starting_structure": "a measured one from the Crystallography Open Database"}, "values": {"gap_slope_with_pressure_meV_per_GPa": -173, "gap_slope_with_log_volume_eV": 2.1, "least_direct_gap_slope_with_log_volume_eV": 2.11, "hydrostatic_bulk_modulus_GPa": 12.1}, "ground_state": {"method": "r²SCAN+rVV10", "program": "dft", "energy_above_hull_meV_per_atom": 230, "band_gap_eV": 1.77, "magnetic_order": "none"}, "notes_on_the_results": {"notes": ["With 2% less and more volume (steps of 0.02 in ln V), and the shape and atoms relaxed, the pressure changes by +0.26 and −0.22 GPa, which is a bulk modulus of 12.1 GPa. Each 1% of volume changes a by 0.48%, b by 0.08% and c by 0.45%, and the angles too.", "The r²SCAN+rVV10 gap changes by −43 meV when squeezed and by +41 meV when stretched, so dE/d ln V is 2.10 eV and dE/dP is −173.4 meV per GPa.", "The gap stays direct, so the least direct gap has nearly the same slope.", "The remaining notes are on the crystal's structure and ground state.", "Its volume ends 6% smaller than in the measured structure from which it began. The calculation leaves out thermal and zero-point expansion.", "In our tests on crystals of molecules, so narrow a gap in r²SCAN+rVV10 was typically 25 to 40% narrower than HSE06's, which may itself be too narrow."]}, "run_times": {"this_property": ["r²SCAN+rVV10 relaxation in a fixed cell, 9 runs (52 atoms, 84 k-points): from 31 s (1 step) to 2.2 min (8 steps) on 16 vCPUs (Intel Xeon), summing to 14 min.", "r²SCAN+rVV10 single point with band energies, 3 runs (52 atoms, 20 k-points): from 15 s (bands at 36 k-points) to 24 s (bands at 27 k-points) on 16 vCPUs (Intel Xeon), summing to 57 s.", "Together these used 4.0 vCPU-hours."]}}